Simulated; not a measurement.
{"formula": "K2NpSbSe4", "space_group": "P2/m", "property": "effective masses", "method": {"name": "r²SCAN+rVV10 without spin–orbit coupling or phonons, as the bare bands' conductivity masses, averaged over each edge's carriers at 300 K", "program": "The DFT code and BoltzTraP2 26.3.1", "known_error": "We have no test on magnets or on f bands, whose masses depend strongly on the functional."}, "notes": ["A carrier's mass is the harmonic mean over directions.", "The distance to the next band is the least at one k-point, among the states within 0.1 eV of the edge.", "A density-of-states mass is that of one band with both spins which would hold as many carriers.", "The moments are held in their order, which a real crystal may have lost at 300 K. Another order, even of nearly the same energy, can halve or double a heavy mass.", "Values are capped at 50 mₑ. A heavier mass is only rough, and the interpolation's noise can make it far too light.", "In reality an actinide's 5f bands are much changed by spin–orbit coupling and by correlation, which are left out, so the figures for any edge that is made of them are only a rough guide.", "Coordinates of k are in the reciprocal axes of the conventional cell.", "The remaining notes are on the crystal's structure and ground state.", "A partly filled 5f shell has several states in r²SCAN, and a calculation can end in one that is up to 0.1 eV per atom above the lowest, with another gap and another ranking of the magnetic orders.", "The ground state's moments on neptunium are the spins alone, without the orbital moments that spin–orbit coupling brings. The real moments on neptunium, and their order, may be quite different, or they may vanish.", "r²SCAN puts the filled 5f levels of neptunium too high and the empty ones too low, so the real gap may be much wider than r²SCAN's.", "The ground state leaves out spin–orbit coupling, which may narrow its gap.", "r²SCAN+rVV10 can choose the wrong magnetic order, or give one to a crystal that really has none."], "caution": "Some of these results are doubtful; see the notes after them.", "structure": {"cell": {"a": 7.396, "b": 4.245, "c": 7.936, "beta": 107.95}, "sites": [["K", "1a", 0, 0, 0], ["K", "1e", 0.5, 0.5, 0], ["Np", "1f", 0, 0.5, 0.5], ["Sb", "1g", 0.5, 0, 0.5], ["Se", "2m", 0.2414, 0, 0.711], ["Se", "2n", 0.2668, 0.5, 0.2891]], "relaxed_in": "r²SCAN+rVV10", "starting_structure": "a calculated one from the Alexandria database"}, "values": {"electron_mass_mₑ": 0.34, "electron_masses_by_direction_mₑ": {"along b": 0.17, "at 4° from the normal to the bc plane": 0.54, "at 4° from c": 0.86}, "electron_density_of_states_mass_mₑ": 0.39, "effective_density_of_conduction_states_at_300_K_per_cm3": 6.2e+18, "conduction_bottom_at": "zone-boundary point k = (0.5, 0, 0)", "distance_to_the_next_conduction_band_of_its_spin_eV": 0.82, "distance_to_the_conduction_bottom_of_the_other_spin_eV": 0.02, "hole_mass_mₑ": 0.92, "hole_masses_by_direction_mₑ": {"along b": 0.32, "at 7° from [101]": 15, "at 3° from [10−1]": "over 50"}, "hole_density_of_states_mass_mₑ": 2.3, "effective_density_of_valence_states_at_300_K_per_cm3": 8.8e+19, "valence_top_at": "zone-boundary point k = (0.5, 0, −0.5)", "distance_to_the_next_valence_band_of_its_spin_eV": 0.26, "distance_to_the_valence_top_of_the_other_spin_eV": 1.25}, "ground_state": {"method": "r²SCAN+rVV10", "program": "dft", "energy_above_hull_meV_per_atom": 13, "magnetic_order": "ferromagnetic", "kind_of_order_is_decided_in_this_method": false}, "notes_on_the_results": {"notes": ["Holes, whose edge lies at the zone-boundary point k = (0.5, 0, −0.5): 0.32 mₑ along b, 14.9 at 7° from [101] and 110 at 3° from [10−1], with a harmonic mean of 0.92. Their density-of-states mass, that of one band with both spins which would hold as many carriers as all their valleys do, is 2.32 mₑ. At the edge's own wavevector, the next band of its spin lies 0.44 eV lower. Among the states within 0.1 eV of the edge, that vertical distance falls to about 0.26 eV. The other spin's edge lies about 1.25 eV lower.", "HSE06 puts the valence top at Γ, so the holes' masses may differ from these.", "The gap of these bands, 0.46 eV, is well under HSE06's, 1.55, so a light band's mass is probably too light.", "The remaining notes are on the crystal's structure and ground state.", "The magnetic order is undecided, since the states that were compared may fill their orbitals differently."]}, "run_times": {"this_property": ["r²SCAN+rVV10 single point with band energies, 5 runs (8 atoms, 168 k-points, spin-polarised): from 4.7 min (bands at 320 k-points) to 6.8 min (bands at 252 k-points) on 16 vCPUs (Intel Xeon), summing to 30 min.", "BoltzTraP2, band interpolation and Boltzmann transport (8 atoms, 4 bands, 558 irreducible k-points): 6 s on 4 vCPUs (AMD EPYC).", "Together these used 7.9 vCPU-hours."]}}